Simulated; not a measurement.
{"formula": "I", "space_group": "Cmce", "property": "the electronic and static permittivities, Born charges and optical vibrations at Γ", "method": {"name": "the dielectric response, starting from the crystal as relaxed in LDA", "program": "our DFT code", "run_in": "LDA", "as_run": ["Our DFT code calculated the response to a field and the vibrations at Γ by perturbation theory in LDA, for the relaxed crystal."], "by_quantity": ["birefringence: LDA, of the electrons alone, at long wavelengths; in size", "refractive index: LDA, of the electrons alone, at long wavelengths"], "in_general": "Perturbation theory gives the electronic permittivity and, except in most magnets, the Born charges. Where it can't take the ground state's functional, another stands in. Harmonic vibrations give the ions' part. Against measurements, r²SCAN's electronic permittivity was typically 5% off (HSE06's 2%), at worst 31% high or 66% low, and the top frequency 3%. Across 120 crystals, r²SCAN's static permittivity was typically 4% off below 20, and 21% above. Our DFT code gives the electrons' response and force constants. A repeat uses VASP. Our own scripts take slopes where runs give only forces or Berry phases, impose symmetry and sum rules, find the modes, and apply Gonze and Lee's formulas.", "caveats": ["In our tests r²SCAN's ε∞ was 7% above measurement in GaAs, but 29% in Cu₂O, whose band edge has d states."]}, "notes": ["Our DFT code calculated the response to a field and the vibrations at Γ by perturbation theory in LDA, for the relaxed crystal."], "caution": "Some of these results are doubtful; see the notes after them.", "structure": {"cell": {"a": 7.146, "b": 4.333, "c": 9.524}, "sites": [["I", "8f", 0, 0.1783, 0.123]], "relaxed_in": "LDA", "starting_structure": "a measured one from the Crystallography Open Database"}, "values": {"electronic_permittivity": 20.18, "static_permittivity": null, "refractive_index": 4.492, "birefringence": 4.225, "lowest_optical_vibration_at_Γ_in_cm⁻¹": -36, "highest_vibration_at_Γ_without_the_longitudinal_shift_in_cm⁻¹": 166, "highest_vibration_at_Γ_with_the_longitudinal_shift_in_cm⁻¹": 166}, "notes_on_the_results": {"notes": ["Electronic permittivity ε∞, with the ions held: 3.84 along a, 18.43 along b and 38.26 along c, with a mean of 20.18. Well below the gap and above the vibrations, the mean gives a refractive index of 4.492, and the birefringence is 4.225. Light that passes straight through the layers has indices of 4.293 and 6.186, which differ by 1.892. In LDA, whose gaps are usually too narrow, the least direct gap is only 1.07 eV, so the index and the figures that follow from it may be too large. In our tests r²SCAN's ε∞ was 7% above measurement in GaAs, but 29% in Cu₂O, whose band edge has d states.", "Born charges in e, as means over directions: I 0.00 (principal values −3.32, 0.00 and +3.32).", "The static permittivity is too unsure to count as a result. A vibration at Γ is imaginary, at 36i cm⁻¹, so in LDA the crystal would distort, unless zero-point motion or heat holds it. The ions' response holds only at a minimum. Moving the atoms along the vibration at 36i cm⁻¹ would lower the space group to Cmc2_1. From the electrons and the real vibrations alone, the static permittivity would be 3.84 along a, 26.6 along b and 38.3 along c, with a mean of 22.9.", "Optical vibrations at Γ, without the longitudinal shift, in cm⁻¹: 36i*, 35, 41, 67, 82*, 85, 99, 160, 166. Those marked * are infrared-active. With the field that a long polar wave brings, the polar vibrations reach 99 cm⁻¹ at most, so the highest frequency is still the 166 of one that isn't polar."], "on_the_method": {"caveats": ["In LDA, whose gaps are usually too narrow, the least direct gap is only 1.07 eV, so the index and the figures that follow from it may be too large.", "The static permittivity is too unsure to count as a result. A vibration at Γ is imaginary, at 36i cm⁻¹, so in LDA the crystal would distort, unless zero-point motion or heat holds it."]}}, "run_times": {"this_calculation": ["Our DFT code, LDA DFPT Γ-point phonons, permittivity and Born charges with their ground state (4 atoms, 180 k-points, 400-point k-mesh for the field's response in a reduced basis): 3.0 min on 4 vCPUs (AMD EPYC).", "Our DFT code, LDA DFPT Γ-point phonons with their ground state (4 atoms, 576 k-points): 50 s on 16 vCPUs (AMD EPYC).", "Together these used 25 vCPU-minutes."]}}